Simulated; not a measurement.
{"formula": "Rb2AcScS4", "space_group": "P2/m", "property": "relaxed structure and formation energy", "method": {"name": "r²SCAN+rVV10", "program": "dft", "known_error": "On compounds with a large volume per atom in our tests, it missed measured formation enthalpies by 0.06 eV per atom and volumes by 1.7% on average."}, "notes": ["A learned potential took the relaxation's first steps, and DFT finished it. No distortion of lower symmetry was looked for, except any that an order of spins or orbitals brings, so the crystal may be unstable against one.", "The values with spin–orbit coupling rest on a further run, with no atom moved. All the others leave it out.", "The hull is built from a list of measured and predicted phases of these elements, in the same method. Most of those were relaxed by a learned potential and then loosely by DFT, which in a few left the potential's cell as it was.", "In our tests the cohesive energies of 22 transition metals missed by 0.4 eV per atom on average, and a compound carries its elements' errors in proportion.", "A label such as Rb1 counts that element's sites, in the structure's order.", "The formation energy is relative to bcc Rb, hcp Sc (ferromagnetic in r²SCAN+rVV10, unlike the real metal; the moments lower that metal by about 40 meV per Sc atom), fcc Ac and orthorhombic S₈.", "Our list of phases has no other structure of this formula, so none was compared.", "Actinium has no stable isotope, so this crystal is radioactive.", "The gap in r²SCAN+rVV10 is typically 20 to 30% too narrow, by our tests."], "structure": {"cell": {"a": 7.196, "b": 4.141, "c": 7.971, "beta": 107.31}, "sites": [["Rb", "1a", 0, 0, 0], ["Rb", "1e", 0.5, 0.5, 0], ["Sc", "1f", 0, 0.5, 0.5], ["Ac", "1g", 0.5, 0, 0.5], ["S", "2m", 0.2046, 0, 0.6888], ["S", "2n", 0.2343, 0.5, 0.3006]], "relaxed_in": "r²SCAN+rVV10", "before_relaxation": {"source": "a calculated one from the Alexandria database", "space_group": "P2/m", "cell": {"a": 7.233, "b": 4.183, "c": 8.058, "beta": 107.3}, "sites": [["Rb", "1a", 0, 0, 0], ["Rb", "1e", 0.5, 0.5, 0], ["Sc", "1f", 0, 0.5, 0.5], ["Ac", "1g", 0.5, 0, 0.5], ["S", "2m", 0.2046, 0, 0.6869], ["S", "2n", 0.2359, 0.5, 0.3035]]}}, "values": {"formation_energy_eV_per_atom": -2.034, "energy_above_hull_meV_per_atom": 70, "cohesive_energy_eV_per_atom": 4.79, "band_gap_eV": 2.33, "gap_is_direct": true, "least_direct_gap_eV": 2.33, "density_g_per_cm3": 4.18, "volume_Å3_per_atom": 28.35, "magnetic_order": "none", "formation_energy_with_spin_orbit_eV_per_atom": -2.034, "band_gap_with_spin_orbit_eV": 2.29, "least_direct_gap_with_spin_orbit_eV": 2.29, "dimensions_of_bonding": 3, "is_polar": false, "nearest_neighbours_Å": {"Sc–S": 2.64, "Ac–S": 2.94, "Rb–S": 3.24}, "neighbours": {"Rb1": "6 S at 3.24 Å", "Rb2": "6 S (4 at 3.44 and 2 at 3.48 Å) [RbS₆ octahedron, angles 74 to 106°]", "Sc": "6 S (2 at 2.64 and 4 at 2.72 Å) [ScS₆ octahedron, angles 81 to 99°]", "Ac": "6 S (4 at 2.94 and 2 at 2.95 Å) [AcS₆ octahedron, angles 80 to 100°]", "S1": "2 Sc at 2.72 Å, 1 Ac at 2.95 Å and 3 Rb (1 at 3.24 and 2 at 3.44 Å)", "S2": "1 Sc at 2.64 Å, 2 Ac at 2.94 Å and 3 Rb (2 at 3.24 and 1 at 3.48 Å)"}, "lowest_mixture_of_other_formulas": [{"formula": "RbAcS2", "space_group": "R-3m", "share_of_atoms": 0.5, "formation_energy_eV_per_atom": -2.184, "structure_is_by_analogy": true}, {"formula": "RbScS2", "space_group": "R-3m", "share_of_atoms": 0.5, "formation_energy_eV_per_atom": -2.024}], "energy_above_that_mixture_meV_per_atom": 70}, "notes_on_the_results": {"notes": ["Through its 6 S, Sc shares edges with 2 Sc and 4 Ac. Through its 6 S, Ac shares edges with 4 Sc and 2 Ac. That count leaves out Rb.", "No moments survive from a start with parallel spins.", "The band gap is direct, at Γ."]}, "run_times": {"relaxation_and_ground_state": ["The learned potential PET-MAD, first guess at the structure, which DFT may not use (8 atoms): 11 s on 4 vCPUs (Intel Xeon).", "r²SCAN+rVV10 single point, 3 runs (8 atoms): from 32 s (32 k-points) to 69 s (48 k-points, spin-polarised) on 4 vCPUs (Intel Xeon), summing to 2.4 min.", "r²SCAN+rVV10 relaxation (8 atoms, 48 k-points, 5 steps): 2.6 min on 4 vCPUs (Intel Xeon).", "r²SCAN+rVV10 single point with band energies (8 atoms, 48 k-points, bands at 96 k-points): 17 s on 16 vCPUs (Intel Xeon).", "r²SCAN+rVV10 single point with band energies (8 atoms, 48 k-points, bands at 10 k-points): 27 s on 4 vCPUs (Intel Xeon).", "r²SCAN+rVV10+SOC single point with band energies (8 atoms, 32 k-points, bands at 11 k-points): 46 s on 16 vCPUs (Intel Xeon).", "Together these used 39 vCPU-minutes."]}}